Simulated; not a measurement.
{"formula": "NaGd3Ti2Sb2O14", "space_group": "C2/m", "property": "relaxed structure and formation energy", "method": {"name": "r²SCAN", "program": "dft", "known_error": "On oxides and halides in our tests, it missed measured formation enthalpies by 0.07 eV per atom and volumes by 1% on average. Its competing phases and elements may have used any of our builds. Put on one zero, their energies agreed within 0.13 meV per atom in nine of ten, but about one magnetic run in fifty ended in another state."}, "notes": ["A learned potential took the relaxation's first steps, and DFT finished it. No distortion of lower symmetry was looked for, except any that an order of spins or orbitals brings, so the crystal may be unstable against one.", "The values with spin–orbit coupling rest on a further run, with no atom moved and the spins started along c. All the others leave it out.", "The hull is built from a list of measured and predicted phases of these elements, in the same method. Most of those were relaxed by a learned potential and then loosely by DFT, which in a few left the potential's cell as it was.", "In our tests the cohesive energies of 22 transition metals missed by 0.4 eV per atom on average, and a compound carries its elements' errors in proportion.", "A label such as Gd1 counts that element's sites, in the structure's order.", "The relaxed crystal is itself among the listed phases, one from the Materials Project.", "The gap in r²SCAN is typically 20 to 30% too narrow, by our tests.", "r²SCAN can choose the wrong magnetic order, or give one to a crystal that really has none."], "caution": "Some of these results are doubtful; see the notes after them.", "values": {"formation_energy_eV_per_atom": -2.926, "energy_above_hull_meV_per_atom": 0, "cohesive_energy_eV_per_atom": 5.99, "band_gap_eV": 2.85, "gap_is_direct": true, "least_direct_gap_eV": 2.85, "density_g_per_cm3": 6.49, "volume_Å3_per_atom": 12.31, "magnetic_order": "ferrimagnetic", "kind_of_order_is_decided_in_this_method": false, "net_moment_μB_per_formula_unit": 7.0, "formation_energy_with_spin_orbit_eV_per_atom": -2.922, "band_gap_with_spin_orbit_eV": 2.8, "dimensions_of_bonding": 3, "is_polar": false, "nearest_neighbours_Å": {"Ti–O": 1.93, "Sb–O": 1.96, "Gd–O": 2.2, "Na–O": 2.28}, "neighbours": {"Na": "8 O (2 at 2.28, 2 at 2.57 and 4 at 2.65 Å, the nearest two 180° apart)", "Gd1 and Gd2": "8 O (2 at 2.20 to 2.21 and 6 at 2.49 to 2.60 Å, the nearest two 180° apart)", "Ti1 and Ti2": "6 O at 1.93 to 1.97 Å [TiO₆ octahedron, angles 84 to 96°]", "Sb": "6 O (2 at 1.96, 2 at 1.97 and 2 at 2.00 Å) [SbO₆ octahedron, angles 84 to 96°]", "O1": "3 Gd (1 at 2.20 and 2 at 2.21 Å) and 1 Na at 2.28 Å", "O2": "2 Sb at 2.00 Å (133° apart), 1 Gd at 2.49 Å and 1 Na at 2.57 Å", "O3": "2 Ti at 1.93 and 1.95 Å (136° apart) and 2 Gd at 2.60 Å", "O4": "1 Ti at 1.97 Å, 1 Sb at 1.97 Å (Ti–O–Sb 133°) and 2 Gd at 2.54 and 2.56 Å", "O5": "1 Sb at 1.96 Å, 1 Ti at 1.97 Å (Sb–O–Ti 136°), 1 Gd at 2.50 Å and 1 Na at 2.65 Å"}, "shortest_distances_of_other_pairs_Å": {"Na–Gd": 3.6, "Gd–Sb": 3.6, "Ti–Ti": 3.6, "Gd–Ti": 3.62, "Ti–Sb": 3.62, "Na–Sb": 3.65, "Gd–Gd": 3.65, "Na–Ti": 3.66, "Sb–Sb": 3.66}, "lowest_mixture_of_other_formulas": [{"formula": "GdSbO4", "space_group": "P2_1/c", "share_of_atoms": 0.545, "formation_energy_eV_per_atom": -2.573, "structure_is_by_analogy": true}, {"formula": "NaGdTi2O6", "space_group": "Pmc2_1", "share_of_atoms": 0.455, "formation_energy_eV_per_atom": -3.32, "structure_is_from": "our own calculations"}], "energy_above_that_mixture_meV_per_atom": -14}, "structure": {"cell": {"a": 12.477, "b": 7.33, "c": 7.197, "beta": 124.6}, "sites": [["Na", "2a", 0, 0, 0], ["Gd", "2c", 0, 0, 0.5], ["Gd", "4e", 0.25, 0.25, 0], ["Ti", "2b", 0, 0.5, 0], ["Ti", "2d", 0, 0.5, 0.5], ["Sb", "4f", 0.25, 0.25, 0.5], ["O", "4i", 0.1305, 0, 0.8713], ["O", "4i", 0.1727, 0, 0.4278], ["O", "4i", 0.4291, 0, 0.1815], ["O", "8j", 0.1236, 0.2996, 0.5761], ["O", "8j", 0.1297, 0.3081, 0.1784]], "relaxed_in": "r²SCAN", "before_relaxation": {"source": "a calculated one from the Alexandria database", "space_group": "C2/m", "cell": {"a": 12.608, "b": 7.404, "c": 7.264, "beta": 124.64}, "sites": [["Na", "2a", 0, 0, 0], ["Gd", "2c", 0, 0, 0.5], ["Gd", "4e", 0.25, 0.25, 0], ["Ti", "2b", 0, 0.5, 0], ["Ti", "2d", 0, 0.5, 0.5], ["Sb", "4f", 0.25, 0.25, 0.5], ["O", "4i", 0.1318, 0, 0.8707], ["O", "4i", 0.1708, 0, 0.4263], ["O", "4i", 0.4304, 0, 0.1826], ["O", "8j", 0.1237, 0.2996, 0.5773], ["O", "8j", 0.1297, 0.3079, 0.1767]]}}, "notes_on_the_results": {"notes": ["Through its 8 O, Na shares edges with 6 Gd, 2 Ti and 4 Sb. Through its 8 O, Gd1 shares edges with 2 Na, 4 Gd, 2 Ti and 4 Sb. Through its 8 O, Gd2 shares edges with 2 Na, 4 Gd, 4 Ti and 2 Sb. Through its 6 O, Ti1 shares edges with 2 Na and 4 Gd, and corners with 2 Ti (Ti–O–Ti 136°) and 4 Sb. Through its 6 O, Ti2 shares edges with 6 Gd, and corners with 2 Ti (Ti–O–Ti 136°) and 4 Sb. Through its 6 O, Sb shares edges with 2 Na and 4 Gd, and corners with 4 Ti and 2 Sb (Sb–O–Sb 133°).", "The formation energy is relative to bcc Na, ferromagnetic hcp Gd, ω-Ti (lower in r²SCAN than its usual form), rhombohedral Sb and O₂ molecules.", "Another structure of this formula, one from the Materials Project in space group P2/c, lies 3 meV per atom below the crystal, which counts as a tie, and has nearly the same volume.", "The magnetic order is undecided, since the lowest states are too close to rank with confidence.", "The band gap is direct, at Γ. Both edges of the gap belong to the majority spin."]}, "run_times": {"relaxation_and_ground_state": ["The learned potential PET-OMat, first guess at the structure, which DFT may not use (22 atoms): 11 s on 4 vCPUs (AMD EPYC).", "r²SCAN single point, 16 runs (spin-polarised): from 6 s (22 atoms, 48 k-points, light settings) to 49 s (22 atoms, 144 k-points) on 16 vCPUs, summing to 7.8 min.", "r²SCAN relaxation (22 atoms, 48 k-points, spin-polarised, 5 steps): 24 s on 16 vCPUs (Intel Xeon).", "r²SCAN single point with band energies, 3 runs (22 atoms, spin-polarised): from 12 s (24 k-points, bands at 11 k-points) to 51 s (144 k-points, bands at 77 k-points) on 16 vCPUs (Intel Xeon), summing to 90 s.", "r²SCAN+SOC single point with band energies (22 atoms, 24 k-points, bands at 11 k-points): 38 s on 16 vCPUs (Intel Xeon).", "Together these used 2.8 vCPU-hours."]}}